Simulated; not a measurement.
{"formula": "Y6BiSb2Se3", "space_group": "C2/m", "property": "orbital make-up of the electronic states", "method": {"name": "r²SCAN+rVV10, with Löwdin's projections of the states", "program": "our DFT code", "known_error": "In our tests on 61 crystals, our DFT code and VASP agreed within 0.05 eV on a centre and 1 point on a share nine times in ten, but another choice of orbitals often changes a share by 10 to 60% of itself, and typically moves a centre by 0.1 eV, or by 0.3 for an early metal's d and 0.7 for a metal's p."}, "notes": ["Our DFT code projects the states on free atoms' orbitals, made orthogonal by Löwdin's method, and our own script averages over energy, so counts and shares are approximate.", "A shell's centre is the mean energy of the middle 80% of its filled states, over all its element's atoms, and its marks are the means around their 10% and 90% points. Its count includes its share of the bonds, so a formally empty shell has one too.", "Energies are from the Fermi level, and states are counted down to −17 eV. A shell may have gaps between its marks, so its centre is a mean and needn't be a level. Weight in a distant band can pull a mark far out, and the centre too.", "Densities of states are of both spins, and are converged to about 5%, except beside narrow peaks and in dips. Those at the Fermi level are averaged over about 0.1 eV, so beside a steep edge they take in its tail.", "The rest of the states lies in shells that aren't named, such as most elements' outer s, or in no orbital, as between the atoms. Most metals' empty p shells aren't projected on, so their neighbours' counts and shares take in part of that weight.", "The d shell of Y is wide enough to take in part of the neighbours' states, so its weight in the filled states and at the Fermi level can be too high.", "These states are calculated without spin–orbit coupling, which would split Bi 6p, Sb 5p and Se 4p."], "values": {"filled_shells": {"Y 4d": {"electrons_per_atom": 2.1, "centre_eV": null, "lower_mark_eV": null, "upper_mark_eV": -0.4}, "Bi 6s": {"electrons_per_atom": 1.6, "centre_eV": -11.49, "lower_mark_eV": -11.7, "upper_mark_eV": -10.8}, "Bi 6p": {"electrons_per_atom": 3.8, "centre_eV": -2.81, "lower_mark_eV": -4.4, "upper_mark_eV": -1.7}, "Sb 5s": {"electrons_per_atom": 1.5, "centre_eV": -9.94, "lower_mark_eV": -10.3, "upper_mark_eV": -9.1}, "Sb 5p": {"electrons_per_atom": 3.9, "centre_eV": -2.99, "lower_mark_eV": -4.4, "upper_mark_eV": -1.9}, "Se 4p": {"electrons_per_atom": 4.6, "centre_eV": -5.1, "lower_mark_eV": -5.9, "upper_mark_eV": -3.8}}, "states_at_the_fermi_level_per_eV_per_atom": 0.39, "mean_states_per_eV_per_atom_in_ranges_from_the_fermi_level": {"−1.5 to 0 eV": 0.19, "−0.3 to 0 eV": 0.33, "0 to 0.3 eV": 0.39, "0 to 1.5 eV": 0.6}, "shares_at_the_fermi_level_percent": {"Y 4d": 80, "Sb 5p": 5, "Se 4p": 4, "Bi 6p": 3, "the rest": 8}, "states_at_the_fermi_level_per_eV_per_atom_of_its_element": {"Y 4d": 0.62, "Bi 6s": 0.004, "Bi 6p": 0.14, "Sb 5s": 0.004, "Sb 5p": 0.11, "Se 4p": 0.062}}, "structure": {"cell": {"a": 18.425, "b": 4.237, "c": 8.453, "beta": 102.98}, "sites": [["Y", "4i", 0.1648, 0, 0.5888], ["Y", "4i", 0.1713, 0, 0.0789], ["Y", "4i", 0.4978, 0, 0.2617], ["Bi", "2a", 0, 0, 0], ["Sb", "4i", 0.3334, 0, 0.667], ["Se", "2c", 0, 0, 0.5], ["Se", "4i", 0.3341, 0, 0.1672]], "relaxed_in": "r²SCAN+rVV10", "starting_structure": "a calculated one from the Alexandria database"}, "ground_state": {"method": "r²SCAN+rVV10", "program": "our DFT code", "energy_above_hull_meV_per_atom": 13, "magnetic_order": "none"}, "notes_on_the_results": {"notes": ["Part of Y 4d lies far down, among the s bands, which pull its lower mark down to −9.2 eV, and can pull its centre too, which comes out at −3.42 eV, so neither is given as a value.", "Within 1.5 eV of the Fermi level the density of states, per eV and atom and averaged over about 0.1 eV, is highest (0.90) at the upper end of that range. Within 1.5 eV of the Fermi level it is lowest (0.096) at −1.25 eV."]}, "run_times": {"this_property": ["Our DFT code, r²SCAN+rVV10 single point with density of states (12 atoms, 405 k-points, 2,048-point k-mesh for the density of states): 2.0 min on 16 vCPUs (AMD EPYC)."]}}